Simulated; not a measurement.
{"formula": "C8H7IO3", "space_group": "P-1", "property": "electric field gradients and quadrupole couplings", "method": {"name": "r²SCAN+rVV10", "program": "dft", "known_error": "In our tests on 74 crystals, 83 quadrupole couplings of various elements lay typically 10% from the measured ones, and within 25% four times in five, though small ones can be far off."}, "notes": ["The gradients are for atoms at rest. Vzz is the tensor's principal value of largest size. A coupling is the size of eQVzz/h, for the isotope's tabulated quadrupole moment Q (Stone, IAEA, INDC(NDS)-0833, 2021). A site's number counts its element's sites in the structure's order.", "Spin–orbit coupling is left out, which can move the gradients at and beside I. In our tests it moved some heavy elements' by next to nothing, and Bi's in Bi₂Se₃ by over half.", "Our tests had no ²H. Where water or a CH₃, NH₃ or NH₄ group turns, a measured coupling is an average, and can be far smaller.", "The remaining notes are on the crystal's structure and ground state.", "In a crystal of molecules, the gap in r²SCAN+rVV10 was typically 35 to 45% narrower than by G₀W₀ in our tests."], "caution": "Some of these results are doubtful; see the notes after them.", "structure": {"cell": {"a": 4.832, "b": 10.264, "c": 17.695, "alpha": 76.36, "beta": 82.98, "gamma": 89.08}, "sites": [["C", "2i", -0.0047, 0.0713, 0.1954], ["C", "2i", 0.0593, 0.9674, 0.6635], ["C", "2i", 0.0805, 0.9577, 0.879], ["C", "2i", 0.1276, 0.9991, 0.7313], ["C", "2i", 0.1167, 0.4053, 0.9461], ["C", "2i", 0.1359, 0.1339, 0.3298], ["C", "2i", 0.1683, 0.5169, 0.8722], ["C", "2i", 0.1781, 0.0224, 0.0667], ["C", "2i", 0.1782, 0.5097, 0.7303], ["C", "2i", 0.1874, 0.1737, 0.1901], ["C", "2i", 0.2615, 0.2048, 0.2571], ["C", "2i", 0.2787, 0.4626, 0.8021], ["C", "2i", 0.2866, 0.4637, 0.6649], ["C", "2i", 0.4034, 0.6812, 0.2558], ["C", "2i", 0.4877, 0.3669, 0.8085], ["C", "2i", 0.4956, 0.3686, 0.6727], ["H", "2i", 0.0308, 0.4339, 0.138], ["H", "2i", 0.0139, 0.5833, 0.7247], ["H", "2i", 0.1034, 0.7524, 0.0087], ["H", "2i", 0.1573, 0.0212, 0.6067], ["H", "2i", 0.2004, 0.0519, 0.8645], ["H", "2i", 0.2088, 0.5018, 0.6091], ["H", "2i", 0.2793, 0.0784, 0.7267], ["H", "2i", 0.2407, 0.7555, 0.2501], ["H", "2i", 0.2653, 0.7801, 0.8946], ["H", "2i", 0.2786, 0.2299, 0.133], ["H", "2i", 0.4142, 0.2834, 0.2522], ["H", "2i", 0.4366, 0.5703, 0.9338], ["H", "2i", 0.4288, 0.6697, 0.1364], ["H", "2i", 0.4897, 0.9114, 0.0556], ["O", "2i", 0.0847, 0.6768, 0.0564], ["O", "2i", 0.2392, 0.854, 0.9212], ["O", "2i", 0.237, 0.0982, 0.002], ["O", "2i", 0.2535, 0.3963, 1.0006], ["O", "2i", 0.3228, 0.9179, 0.0952], ["O", "2i", 0.3571, 0.6117, 0.8858], ["I", "2i", 0.2477, 0.1866, 0.4299], ["I", "2i", 0.327, 0.7, 0.4253]], "relaxed_in": "r²SCAN+rVV10", "starting_structure": "a measured one from the Crystallography Open Database"}, "values": {"sites": {"C1": {"Vzz_1e21_V_per_m2": 2.15, "asymmetry": 0.8}, "C2": {"Vzz_1e21_V_per_m2": 2.82, "asymmetry": 0.2}, "C3": {"Vzz_1e21_V_per_m2": 3.38, "asymmetry": 0.35}, "C4": {"Vzz_1e21_V_per_m2": 2.92, "asymmetry": 0.09}, "C5": {"Vzz_1e21_V_per_m2": 3.9, "asymmetry": 0.76}, "C6": {"Vzz_1e21_V_per_m2": -3.17, "asymmetry": 0.29}, "C7": {"Vzz_1e21_V_per_m2": 3.45, "asymmetry": 0.32}, "C8": {"Vzz_1e21_V_per_m2": 4.1, "asymmetry": 0.75}, "C9": {"Vzz_1e21_V_per_m2": 2.96, "asymmetry": 0.06}, "C10": {"Vzz_1e21_V_per_m2": 3.05, "asymmetry": 0.01}, "C11": {"Vzz_1e21_V_per_m2": 2.79, "asymmetry": 0.2}, "C12": {"Vzz_1e21_V_per_m2": 2.29, "asymmetry": 0.68}, "C13": {"Vzz_1e21_V_per_m2": 2.74, "asymmetry": 0.2}, "C14": {"Vzz_1e21_V_per_m2": 2.72, "asymmetry": 0.21}, "C15": {"Vzz_1e21_V_per_m2": 3.08, "asymmetry": 0.05}, "C16": {"Vzz_1e21_V_per_m2": -3.2, "asymmetry": 0.35}, "H1": {"Vzz_1e21_V_per_m2": 2.61, "asymmetry": 0.05, "isotope": "2H", "quadrupole_coupling_size_MHz": 0.18, "highest_NQR_line_MHz": 0.137}, "H2": {"Vzz_1e21_V_per_m2": 2.86, "asymmetry": 0.07, "isotope": "2H", "quadrupole_coupling_size_MHz": 0.198, "highest_NQR_line_MHz": 0.152}, "H3": {"Vzz_1e21_V_per_m2": 2.76, "asymmetry": 0.12, "isotope": "2H", "quadrupole_coupling_size_MHz": 0.191, "highest_NQR_line_MHz": 0.149}, "H4": {"Vzz_1e21_V_per_m2": 2.86, "asymmetry": 0.07, "isotope": "2H", "quadrupole_coupling_size_MHz": 0.198, "highest_NQR_line_MHz": 0.152}, "H5": {"Vzz_1e21_V_per_m2": 2.59, "asymmetry": 0.05, "isotope": "2H", "quadrupole_coupling_size_MHz": 0.179, "highest_NQR_line_MHz": 0.136}, "H6": {"Vzz_1e21_V_per_m2": 2.86, "asymmetry": 0.07, "isotope": "2H", "quadrupole_coupling_size_MHz": 0.197, "highest_NQR_line_MHz": 0.151}, "H7": {"Vzz_1e21_V_per_m2": 2.83, "asymmetry": 0.07, "isotope": "2H", "quadrupole_coupling_size_MHz": 0.196, "highest_NQR_line_MHz": 0.15}, "H8": {"Vzz_1e21_V_per_m2": 2.87, "asymmetry": 0.06, "isotope": "2H", "quadrupole_coupling_size_MHz": 0.198, "highest_NQR_line_MHz": 0.152}, "H9": {"Vzz_1e21_V_per_m2": 3.35, "asymmetry": 0.16, "isotope": "2H", "quadrupole_coupling_size_MHz": 0.231, "highest_NQR_line_MHz": 0.183}, "H10": {"Vzz_1e21_V_per_m2": 2.81, "asymmetry": 0.06, "isotope": "2H", "quadrupole_coupling_size_MHz": 0.194, "highest_NQR_line_MHz": 0.148}, "H11": {"Vzz_1e21_V_per_m2": 2.84, "asymmetry": 0.05, "isotope": "2H", "quadrupole_coupling_size_MHz": 0.196, "highest_NQR_line_MHz": 0.15}, "H12": {"Vzz_1e21_V_per_m2": 3.64, "asymmetry": 0.15, "isotope": "2H", "quadrupole_coupling_size_MHz": 0.251, "highest_NQR_line_MHz": 0.198}, "H13": {"Vzz_1e21_V_per_m2": 2.79, "asymmetry": 0.07, "isotope": "2H", "quadrupole_coupling_size_MHz": 0.193, "highest_NQR_line_MHz": 0.148}, "H14": {"Vzz_1e21_V_per_m2": 2.28, "asymmetry": 0.16, "isotope": "2H", "quadrupole_coupling_size_MHz": 0.158, "highest_NQR_line_MHz": 0.125}, "O1": {"Vzz_1e21_V_per_m2": 12.8, "asymmetry": 0.26, "isotope": "17O", "quadrupole_coupling_size_MHz": 7.89, "highest_NQR_line_MHz": 2.34}, "O2": {"Vzz_1e21_V_per_m2": 16.3, "asymmetry": 0.94, "isotope": "17O", "quadrupole_coupling_size_MHz": 10.1, "highest_NQR_line_MHz": 2.7}, "O3": {"Vzz_1e21_V_per_m2": -13.0, "asymmetry": 0.34, "isotope": "17O", "quadrupole_coupling_size_MHz": 8.04, "highest_NQR_line_MHz": 2.36}, "O4": {"Vzz_1e21_V_per_m2": -13.9, "asymmetry": 0.15, "isotope": "17O", "quadrupole_coupling_size_MHz": 8.58, "highest_NQR_line_MHz": 2.56}, "O5": {"Vzz_1e21_V_per_m2": 12.3, "asymmetry": 0.19, "isotope": "17O", "quadrupole_coupling_size_MHz": 7.59, "highest_NQR_line_MHz": 2.26}, "O6": {"Vzz_1e21_V_per_m2": -16.6, "asymmetry": 0.93, "isotope": "17O", "quadrupole_coupling_size_MHz": 10.3, "highest_NQR_line_MHz": 2.76}, "I1": {"Vzz_1e21_V_per_m2": 107, "asymmetry": 0.12, "Vzz_axis": "towards a neighbouring C", "isotope": "127I", "quadrupole_coupling_size_MHz": 1777, "highest_NQR_line_MHz": 532}, "I2": {"Vzz_1e21_V_per_m2": 106, "asymmetry": 0.12, "Vzz_axis": "towards a neighbouring C", "isotope": "127I", "quadrupole_coupling_size_MHz": 1766, "highest_NQR_line_MHz": 528}}}, "ground_state": {"method": "r²SCAN+rVV10", "program": "dft", "energy_above_hull_meV_per_atom": 222, "magnetic_order": "none"}, "notes_on_the_results": {"notes": ["By Löwdin's projections, I1's p orbital along the axis of Vzz holds 1.11 electrons, and the two across it 1.94 each on average; I2's p orbital along the axis of Vzz holds 1.11 electrons, and the two across it 1.94 each on average. These counts move charge from anions to cations, so they compare only between sites with like neighbours, and to about 0.03 electron. In our tests such counts followed large changes of a gradient, but not always those of about 10%.", "Where the asymmetry is near 1, Vzz's sign and axis say little."]}, "run_times": {"this_property": ["r²SCAN+rVV10 single point with electric field gradients (76 atoms, 48 k-points): 63 s on 16 vCPUs (Intel Xeon).", "r²SCAN+rVV10 single point (76 atoms, 48 k-points): 2.4 min on 16 vCPUs (Intel Xeon).", "Together these used 54 vCPU-minutes."]}}